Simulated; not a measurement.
{"formula": "Pd6AuIn", "space_group": "P-6m2", "property": "plasma frequency and Fermi velocity", "method": {"name": "r²SCAN", "program": "The DFT code and BoltzTraP2 26.3.1", "known_error": "In our tests on 28 metals, its plasma frequencies missed the measured ones by 13% in the median and were mostly too high, most of all in the magnets Fe and FeSn, at 1.7 and 2.6 times the measured."}, "notes": ["BoltzTraP2 interpolated the bands from 2160 irreducible k-points. The sums over the Fermi surface are at 300 K, without spin–orbit coupling. The plasma frequency is Drude's, unscreened. All electrons are taken to have one mean free path λ, which isn't calculated. Correlations that make electrons heavier are left out."], "caution": "The crystal's structure or ground state is in some doubt; see the notes after the results.", "structure": {"cell": {"a": 5.609, "c": 4.632}, "sites": [["Pd", "3j", 0.5013, 0.4987, 0], ["Pd", "3k", 0.833, 0.167, 0.5], ["Au", "1a", 0, 0, 0], ["In", "1d", "1/3", "2/3", 0.5]], "relaxed_in": "r²SCAN", "starting_structure": "a calculated one from the Alexandria database"}, "values": {"plasma_frequency_eV": 4.46, "rms_fermi_velocity_1e5_m_per_s": 3.22, "resistivity_times_mean_free_path_1e-16_ohm_m2": 9.95, "lowest_plasma_frequency_eV": 3.78, "highest_plasma_frequency_eV": 4.76, "resistivity_times_mean_free_path_along_best_axis_1e-16_ohm_m2": 9.44, "resistivity_times_mean_free_path_along_worst_axis_1e-16_ohm_m2": 11.2}, "ground_state": {"method": "r²SCAN", "program": "dft", "energy_above_hull_meV_per_atom": 24, "magnetic_order": "none"}, "notes_on_the_results": {"notes": ["The plasma frequency is 4.76 eV in the ab plane and 3.78 along c, with a root mean square of 4.46. On their own k-mesh, these sums have 1.15 states per eV and atom at the Fermi level.", "The resistivity times λ is 9.44 × 10⁻¹⁶ Ω m² in the ab plane and 11.2 along c, with a harmonic mean of 9.95.", "The remaining notes are on the crystal's structure and ground state.", "Another structure of this formula, one built by analogy with a form of Pd₆AuCd, in space group C2/m, lies 24 meV per atom below the crystal."]}, "run_times": {"this_property": ["r²SCAN single point with band energies, 2 runs (8 atoms, 441 k-points): 26 s (bands at 72 k-points) and 38 s (bands at 152 k-points) on 4 vCPUs (AMD EPYC).", "r²SCAN single point with band energies, 9 runs (8 atoms, 441 k-points): from 19 s (bands at 320 k-points) to 27 s (bands at 840 k-points) on 16 vCPUs (AMD EPYC), summing to 3.2 min.", "BoltzTraP2, band interpolation and Boltzmann transport, 5 runs (8 atoms, 12 bands): from 11 s (72 irreducible k-points) to 63 s (2,160 irreducible k-points) on 4 vCPUs (AMD EPYC), summing to 1.9 min.", "Together these used 63 vCPU-minutes."]}}